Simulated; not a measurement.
{"formula": "BaTiO3", "space_group": "R3m", "property": "a calculation that gave no result", "of": {"calculation": "a search for hops in a learned potential", "settings": {"ion": "O", "by": "interstitial"}}, "method": {"name": "a search for hops in a learned potential, for the crystal as relaxed in r²SCAN", "program": "UPET 0.3.1, and the DFT code"}, "notes": ["The remaining notes are on the crystal's structure and ground state.", "The gap in r²SCAN is typically 20 to 30% too narrow, by our tests."], "structure": {"cell": {"a": 5.68, "c": 6.994}, "sites": [["Ba", "3a", 0, 0, 0], ["Ti", "3a", 0, 0, 0.4866], ["O", "9b", 0.1635, 0.8365, 0.3496]], "relaxed_in": "r²SCAN", "starting_structure": "a measured one from the Crystallography Open Database"}, "ground_state": {"method": "r²SCAN", "program": "dft", "energy_above_hull_meV_per_atom": 0, "magnetic_order": "none"}, "notes_on_the_results": {"notes": ["No barrier is given for interstitial O, since the search in the learned potential failed to reach the saddle of a hop that may decide the barrier, and a second search, in PET-OMat, gave no sound path either. So DFT had no sound path to calculate. The search ran in the learned potential PET-MAD, in a supercell of 45 atoms that repeats every 9.0 Å, with the crystal's lattice held. The interstitial and its saddles were then relaxed again in a cell of 315 atoms (16.6 Å), whose energies are given. The potential has no notion of charge. The interstitial can rest in several forms. Form A is at (0.07, 0.32, 0.45), with 1 Ti at 1.92 Å and 1 O at 1.44 Å. Form B, which is 0.02 eV higher, is at (0.15, 0.48, 0.36), with 1 Ti at 1.93 Å and 1 O at 1.44 Å. Form C, which is as low, is at (0.10, 0.35, 0.26), with 1 Ti at 1.95 Å and 1 O at 1.44 Å. Form D, which is 0.05 eV higher, is at (0.13, 0.48, 0.99), with 1 Ti at 1.93 Å and 1 O at 1.44 Å. Energies are counted from the interstitial's lowest form. The interstitial's lowest hops are one from form A to form C, in which 2 atoms move together, by 0.86 and 0.79 Å, with its saddle at 0.21 eV; one from form A to form B, in which 2 atoms move together, by 0.91 and 0.86 Å, at 0.25 eV; one from form D to form D, in which 2 atoms move together, by 0.76 and 0.76 Å, at 0.26 eV; one from form B to form D, in which 2 atoms move together, by 0.91 and 0.76 Å, at 0.26 eV; another from form A to form B, in which 2 atoms move together, by 0.91 and 0.86 Å, at 0.27 eV. Of 40 candidate hops, 15 were followed to a saddle. As the potential relaxes them, without DFT, the hops that it followed to a saddle cross the crystal in all three directions at 0.76 eV, which is at best an upper limit. That figure doesn't count as a value. Halfway along, and roughly relaxed by the potential in the smaller cell, 3 hops whose saddles weren't reached lie at 0.09 eV, 0.29 eV and 0.30 eV. The search broke down there, so that is no result. One of their bands had its highest image at 0.56 eV when given up, which is no result either. The search was then repeated with PET-OMat as the potential. As the potential relaxes them, without DFT, the hops that it followed to a saddle cross the crystal along c at 0.29 eV. That figure doesn't count as a value. Every barrier, place, length and energy here, but the perfect crystal's, comes from structures that the learned potential relaxed and DFT didn't. Fixed settings of the search for hops, unless a run says otherwise: BFGS relaxes the defect's forms to 0.015 eV/Å or for 150 steps, whichever comes first. A band starts with 5 to 9 images between its ends, and has springs of 1 eV/Å² and the improved tangent. FIRE moves it to 0.3 eV/Å or for 25 steps, and then, with its top image climbing and looser limits for the others, to 0.04 eV/Å or for 80 steps. A band that passes a resting place is split there. A top image that hasn't settled is then moved on its own, by BFGS. A hop is given up if its ends relax to other places, if over 0.12 eV/Å is left on its top image, or if an atom jumps over 2.2 Å between images. In a larger cell BFGS relaxes each form and saddle to 0.01 eV/Å or for 110 steps, with a saddle kept from moving along its band. Any band still running 120 minutes into the search is stopped, and so is any relaxation at 180 minutes. Within one search, any second potential only recalculates the energies, with no atom moved, and its figures aren't given here."]}, "run_times": {"this_calculation": ["The learned potential PET-MAD, relaxations and nudged elastic bands for an interstitial's hops (46 atoms, at least 15 paths, minima and saddles relaxed again with 316 atoms): 55 min on 16 vCPUs (AMD EPYC).", "The learned potential PET-OMat, relaxations and nudged elastic bands for an interstitial's hops (46 atoms, at least 29 paths, minima and saddles relaxed again with 316 atoms): 27 min on 16 vCPUs (AMD EPYC).", "Together these used 22 vCPU-hours."]}}